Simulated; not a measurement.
{"formula": "Ag2CdSnSe3S", "space_group": "Cm", "property": "Mössbauer parameters", "of": {"nucleus": "119Sn"}, "method": {"name": "r²SCAN+rVV10", "program": "dft", "known_error": "In our tests its isomer shifts missed 27 measured ones by 0.12 mm/s on average, and its splittings were typically a quarter off, and too large for tin(II)."}, "notes": ["The parameters are for atoms at rest. The splitting has the sign of eQVzz, for the excited nucleus's tabulated quadrupole moment Q of −132 mb (Stone, IAEA, INDC(NDS)-0833, 2021).", "The isomer shift is against CaSnO₃ or SnO₂, from the density at the nucleus by a straight line that is fitted to measured shifts. How well it ranks similar crystals hasn't been tested.", "Spin–orbit coupling is left out, which can move the gradients at and beside Sn. In our tests it moved some heavy elements' by next to nothing, and Bi's in Bi₂Se₃ by over half.", "The remaining notes are on the crystal's structure and ground state.", "The ground state's two gaps alone don't show whether spin–orbit coupling has inverted the bands.", "r²SCAN+rVV10 puts Cu's and Ag's filled d levels too high, so such a compound's gap is typically 0.6 to 1.1 eV too narrow, and can close."], "values": {"sites": {"Sn": {"isomer_shift_mm_per_s": 1.62, "quadrupole_splitting_mm_per_s": 0.06, "Vzz_1e21_V_per_m2": -0.66, "asymmetry": 0.68, "Vzz_axis": "along b"}}}, "structure": {"cell": {"a": 8.291, "b": 8.4, "c": 7.368, "beta": 123.91}, "sites": [["Ag", "4b", 0, 0.2329, 0], ["Cd", "2a", 0.497, 0, 0.4807], ["Sn", "2a", 1.0028, 0, 0.487], ["Se", "2a", 0.6323, 0, 0.2278], ["Se", "4b", 0.1203, 0.2435, 0.7353], ["S", "2a", 0.1244, 0, 0.2531]], "relaxed_in": "r²SCAN+rVV10", "starting_structure": "a calculated one from the Open Quantum Materials Database"}, "ground_state": {"method": "r²SCAN+rVV10", "program": "dft", "energy_above_hull_meV_per_atom": 18, "magnetic_order": "none"}, "notes_on_the_results": {"notes": ["By Löwdin's projections, Sn's valence shell holds 1.26 s and 2.00 p electrons, of which the p orbital along the axis of Vzz holds 0.69 electrons, and the two across it 0.66 each on average. These counts move charge from anions to cations, so they compare only between sites with like neighbours, and to about 0.03 electron. So small an imbalance says little about the gradient. In a few test crystals an s electron was worth about +3.6 mm/s of shift, and a p electron −0.4."]}, "run_times": {"this_property": ["r²SCAN+rVV10 single point with electric field gradients (8 atoms, 180 k-points): 49 s on 4 vCPUs (AMD EPYC).", "r²SCAN+rVV10 single point (8 atoms, 180 k-points): 91 s on 4 vCPUs (Intel Xeon).", "Together these used 9.3 vCPU-minutes."]}}